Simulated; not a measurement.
{"property": "formation energy and charge levels of a defect in a 2D semiconductor or insulator", "host": "monolayer arsenene (buckled honeycomb)", "formula": "As", "defect": "an adatom of C", "symbol": "C_ad", "series": ["Adatoms on monolayer arsenene, with what is put in changing", "Monolayers with C as an adatom, with the host changing"], "method": "Plane-wave PAW DFT in our DFT code, on a free-standing monolayer that repeats only in its plane, with no symmetry and no vibrations. r²SCAN+rVV10 made 112 rough relaxations in a cell of 32 sites at one k-point, from different sites, remade bonds, random moves and net spins, and from the lowest neutral shapes among 120 relaxations in a learned potential. The search had no starts from the learned potential PET-MAD. In 3,051 other cases its starts gave a neutral form over 0.1 eV (4% of a typical gap) below the other first starts' in 1.0%, and such a form of another defect in 2.4%. That test covered only neutral states. r²SCAN+rVV10 relaxed the lowest few at each charge in the main cell of 72 sites at Γ, and HSE06, which has no dispersion here, relaxed the lowest few of those, and each charge's shape at the next. r²SCAN+rVV10 also tried HSE06's lowest. rev-vdW-DF2 relaxed only r²SCAN+rVV10's lowest, or failing that HSE06's. Each of these three functionals has its own lattice, which is held. Forces were brought under 0.025 eV/Å. The charges from −2 to +2 were tried. The screened hybrid is a single point on HSE06's structure. It is r²SCAN with a share of exact exchange that follows the sheet's calculated screening, from 8% at short range to 100% at long range. Spin–orbit coupling is only in the values that name it, which are single points with any moment along the normal. Each listed charge's lowest state in the main cell was tested by our DFT code's search for lower electronic states. A charged cell is corrected to a lone defect by our own form of the dielectric-slab correction (after Komsa and others, Phys. Rev. X 4, 031044), with r²SCAN+rVV10's static polarisabilities and the far atoms' potentials.", "lab_check_and_known_error": "This kind missed its lab check for levels, sites and ionisation energies, and passed it for the type of doping. The levels were measured by tunnelling in Mo and W dichalcogenides on substrates, while these sheets are free, and are themselves uncertain by 0.1 to 0.35 eV. With spin–orbit shifts added, HSE06's one-electron levels missed 21 measured depths by 0.30 eV on average (14% of the gap, against a mark of 10%), mostly by being shallower, and ordered 87% of clearly different pairs rightly. Its charge transition levels missed 12 by 0.29 eV (15%), the screened hybrid's by 0.27 (14%), and both ordered only 55% rightly. HSE06 had the measured type of doping in 24 of 26 cases, and the site, shape or spin in 10 of 14, some of them measured on thicker crystals, and two hosts' ionisation energies missed by 3% on average. Before doubtful measurements were set aside those were 25 of 29, 10 of 15 and, for three hosts, 6%. No formation energy was checked against a measurement. In r²SCAN+rVV10, and mostly in Mo and W dichalcogenides, a cell about twice as large moved formation energies and levels by 0.02 eV on average (under 1% of the mean energy or gap), though a shallow carrier's can move by 0.2. In that functional VASP repeated 49 formation energies to 0.02 eV on average (0.7% of their mean size), and 99 levels to under 0.01 eV (0.3% of the gap). In 59 cases from across this kind, a search with three times the starts found an HSE06 state that was over 0.1 eV lower (4% of a typical gap) at 10 of 195 charges, by up to 0.85 eV, though at none in a Mo or W dichalcogenide.", "definitions": "A defect counts as named while its guests stay near their sites and no other atom leaves its own by most of a bond. Other defects of the same atoms, such as swaps, weren't searched in full. Charge transition levels are thermodynamic, between the lowest shapes and spins found at each charge, and include the weakly screened energy of charging a sheet in vacuum. Of the band gaps, only the screened hybrid's and G₀W₀'s have that energy too, so a level just beyond another method's edge (a negative depth) can be inside a free sheet's gap. The screened hybrid's depths can be a few tenths of an eV too large, as its gap is mostly wider than G₀W₀'s and lacks spin–orbit coupling. A substrate or a dielectric would narrow the gap, and make donors and acceptors shallower. A carrier spreads over the cell if its mean weight on the outer half of the atoms is over 60% of that on all. A charge that is only such a carrier isn't counted, and a method that doesn't hold a charge has no value for its levels. A defect that is positive at mid-gap acts as a donor, and one that is negative as an acceptor, while a neutral one may still be a deep trap. There two charges are given where a level lies within 0.1 eV, and a neutral defect's spread carrier counts as given up. The screening length is 2π times the in-plane polarisability. One-electron levels are Kohn–Sham eigenvalues above that method's valence band, aligned by the far atoms with no charge correction. They're among the ten bands on either side of the last filled one, less those that spread over the cell. Without spin or spin–orbit coupling each holds two electrons. HSE06's solid reservoirs have r²SCAN+rVV10's cells, which are scaled to its own minimum unless they hold layers, chains or molecules. In a limit that is rich in one of the host's elements, the monolayer sets the other's, and no further compound is considered. A method in which the monolayer is unstable against its elements has no such limits. Heights count from the bent sheet, and nearest atoms are in Å from the defect's middle, with z along the normal. Moments are Hirshfeld's. A small v is a vacancy.", "notes": ["C_ad(-1) bends or strains the whole cell, so its energy depends on the cell's size.", "In HSE06 the level to the charge +2 lies well inside the valence band, and isn't listed.", "In HSE06 the level to the charge -2 lies well inside the conduction band, and isn't listed.", "In HSE06 the charge +1 is stable over less than 0.15 eV, which is within the method's error."], "host_values": {"lattice_constants_Å": {"HSE06": [3.566], "r²SCAN+rVV10": [3.562], "rev-vdW-DF2": [3.593]}, "bonds_in_HSE06_Å": {"As–As": [2.47]}, "band_gap_eV": {"HSE06": 2.27, "screened hybrid": 3.08, "r²SCAN+rVV10": 1.92, "rev-vdW-DF2": 1.56, "r²SCAN+rVV10 with spin–orbit coupling": 1.8, "G₀W₀ from r²SCAN, on HSE06's structure": 3.05}, "valence_band_from_the_vacuum_eV": {"HSE06": -5.86, "screened hybrid": -6.29, "r²SCAN+rVV10": -5.67, "rev-vdW-DF2": -5.49, "r²SCAN+rVV10 with spin–orbit coupling": -5.54}, "static_screening_length_in_r²SCAN+rVV10_Å": 25.6}, "states": [{"charge": 1, "method": "HSE06", "net_spin_μB": 1, "structure": "One As lies 1.35 Å outwards and 0.11 Å sideways from a site of As, with 1 C at 1.96 Å and 1 As at 2.39 Å. From it, that site's other neighbours are 2 As at 3.48 Å. One C lies 0.57 Å inwards and 0.18 Å sideways from a site of As, with 4 As at 1.96 and 2.03 (×3) Å. The sheet bends by 0.4 Å across the cell.", "largest_moments_μB": ["As 0.74", "As 0.06", "As 0.06"], "Bader_charges_e": ["As +0.44", "C -1.11"], "charge_correction_eV": 0.74, "nearest_atoms": ["As 0.00 -0.15 -2.29", "C 0.00 0.15 -0.35", "As 0.00 -1.86 -0.62", "As -1.63 0.89 0.60", "As 1.63 0.90 0.59", "As 1.72 3.04 -0.68", "As -1.73 3.04 -0.67", "As 3.49 -0.03 -0.82", "As -3.49 -0.02 -0.82", "As -2.04 -3.20 -1.08", "As 2.04 -3.20 -1.07"], "next_states_found": [{"higher_by_eV": {"HSE06": 0.02}, "net_spin_μB": 1, "structure": "One As lies 1.15 Å outwards and 1.08 Å sideways from a site of As, with 1 C at 1.96 Å and 1 As at 2.57 Å. From it, that site's other neighbours are 3 As at 3.11, 3.38 and 3.61 Å. One C lies 0.62 Å inwards and 0.17 Å sideways from a site of As, with 4 As at 1.96, 2.05 (×2) and 2.07 Å. The sheet bends by 0.5 Å across the cell."}, {"higher_by_eV": {"HSE06": 0.35}, "net_spin_μB": 1, "structure": "One As lies 0.38 Å outwards and 1.11 Å sideways from a site of As, with 3 As at 2.46, 2.50 and 2.54 Å. One As lies 0.73 Å outwards and 0.81 Å sideways from a site of As, with 1 C at 1.85 Å and 1 As at 2.47 Å. From it, that site's other neighbours are 1 As at 3.35 Å. One C lies 0.05 Å inwards and 1.15 Å sideways from a site of As, with 3 As at 1.85, 1.92 and 1.94 Å. Those two sites are 2.47 Å apart. Of the host's atoms, these have drawn apart: As–As from 2.47 to 3.71 Å. The sheet bends by 0.5 Å across the cell."}]}, {"charge": 0, "method": "HSE06", "net_spin_μB": 0, "structure": "One As lies 1.01 Å sideways from a site of As, with 3 As at 2.45, 2.50 and 2.54 Å. One As lies 0.49 Å outwards and 0.88 Å sideways from a site of As, with 1 C at 1.96 Å and 2 As at 2.45 and 2.47 Å. From it, that site's other neighbours are 1 As at 3.81 Å. One As lies 0.91 Å outwards and 0.61 Å sideways from a site of As, with 1 C at 1.81 Å and 1 As at 2.45 Å. From it, that site's other neighbours are 1 As at 3.37 Å. One C lies 0.09 Å outwards and 1.12 Å sideways from a site of As, with 3 As at 1.81 and 1.96 (×2) Å. The sheet bends by 0.5 Å across the cell.", "Bader_charges_e": ["As +0.01", "As +0.38", "As +0.44", "C -1.15"], "nearest_atoms": ["As -1.38 0.58 0.65", "As -0.10 1.33 -1.31", "As 0.42 -1.69 -1.89", "C 1.06 -0.22 -1.05", "As 2.55 -0.14 0.21", "As 1.05 -3.29 -0.14", "As 1.08 2.82 0.27", "As -2.77 -1.05 -0.64", "As -2.86 2.61 0.99", "As 3.05 1.99 -0.89", "As -1.00 -4.43 -0.90", "As -2.57 4.54 -0.64", "As -2.52 -3.20 0.66", "As -4.65 -0.33 0.78", "As 4.38 -1.26 -1.06", "As -4.60 1.76 -0.49", "As 0.99 4.97 -0.92", "As 2.80 -4.58 -1.28"], "next_states_found": [{"higher_by_eV": {"HSE06": 0.03}, "net_spin_μB": 0, "structure": "One As lies 1.12 Å sideways from a site of As, with 3 As at 2.44, 2.51 and 2.53 Å. One As lies 0.83 Å outwards and 0.94 Å sideways from a site of As, with 1 C at 1.80 Å and 1 As at 2.50 Å. From it, that site's other neighbours are 2 As at 3.20 and 3.40 Å. One C lies 0.42 Å inwards and 0.42 Å sideways from a site of As, with 3 As at 1.80 and 1.96 (×2) Å. Those two sites are 2.46 Å apart. Of the host's atoms, these have drawn apart: As–As from 2.47 to 3.73 Å. The sheet bends by 0.6 Å across the cell."}, {"higher_by_eV": {"HSE06": 0.21}, "net_spin_μB": 2, "structure": "One C lies 0.05 Å from the sheet's middle plane, in a hollow, with 3 As at 1.89 and 1.94 (×2) Å. Of the host's atoms, these have drawn apart: As–As from 2.47 to 3.32 Å and As–As from 2.47 to 3.33 Å. The sheet bends by 0.5 Å across the cell."}]}, {"charge": -1, "method": "HSE06", "net_spin_μB": 1, "structure": "One C lies 0.06 Å from the sheet's middle plane, in a hollow, with 3 As at 1.91 and 1.93 (×2) Å. Of the host's atoms, these have drawn apart: As–As from 2.47 to 3.24 Å and As–As from 2.47 to 3.43 Å. The sheet bends by 0.6 Å across the cell.", "largest_moments_μB": ["C 0.45", "As 0.09", "As 0.08", "As 0.07", "As 0.06", "As 0.05"], "Bader_charges_e": ["C -1.12"], "charge_correction_eV": 0.71, "nearest_atoms": ["C 0.00 0.00 0.08", "As -0.78 -0.74 1.66", "As -0.52 1.64 -0.80", "As 1.21 -1.17 -0.87", "As -2.55 -1.36 0.15", "As 1.28 2.81 0.41", "As 3.10 -0.22 0.37", "As 1.05 -3.01 0.80", "As -2.20 2.61 0.80", "As 3.04 1.82 -1.01"], "next_states_found": [{"higher_by_eV": {"HSE06": 0.14}, "net_spin_μB": 1, "structure": "One As lies 0.99 Å sideways from a site of As, with 3 As at 2.47, 2.50 and 2.53 Å. One As lies 0.48 Å outwards and 0.92 Å sideways from a site of As, with 1 C at 1.92 Å and 2 As at 2.47 Å. From it, that site's other neighbours are 1 As at 3.84 Å. One As lies 0.98 Å outwards and 0.63 Å sideways from a site of As, with 1 C at 1.87 Å and 1 As at 2.44 Å. From it, that site's other neighbours are 1 As at 3.35 Å. One C lies 0.18 Å outwards and 1.15 Å sideways from a site of As, with 3 As at 1.87 and 1.92 (×2) Å. The sheet bends by 0.6 Å across the cell."}, {"higher_by_eV": {"HSE06": 0.19}, "net_spin_μB": 1, "structure": "One As lies 0.07 Å outwards and 1.09 Å sideways from a site of As, with 3 As at 2.41, 2.49 and 2.55 Å. One As lies 1.01 Å outwards and 0.83 Å sideways from a site of As, with 1 C at 1.87 Å and 1 As at 2.48 Å. From it, that site's other neighbours are 2 As at 3.31 and 3.39 Å. One C lies 0.50 Å inwards and 0.35 Å sideways from a site of As, with 3 As at 1.87 and 1.92 (×2) Å. Those two sites are 2.47 Å apart. Of the host's atoms, these have drawn apart: As–As from 2.47 to 3.75 Å. The sheet bends by 0.7 Å across the cell."}]}], "lowest_neutral_shapes_of_the_search": [{"method": "r²SCAN+rVV10, roughly, in the small cell", "above_the_lowest_eV": 0.0, "net_spin_μB": 0, "structure": "One As lies 1.09 Å sideways from a site of As, with 3 As at 2.42, 2.53 and 2.56 Å. One As lies 0.86 Å outwards and 0.92 Å sideways from a site of As, with 1 C at 1.81 Å and 1 As at 2.54 Å. From it, that site's other neighbours are 2 As at 3.26 and 3.40 Å. One C lies 0.42 Å inwards and 0.37 Å sideways from a site of As, with 3 As at 1.81 and 1.96 (×2) Å. Those two sites are 2.48 Å apart. Of the host's atoms, these have drawn apart: As–As from 2.47 to 3.68 Å. The sheet bends by 0.3 Å across the cell."}, {"method": "r²SCAN+rVV10, roughly, in the small cell", "above_the_lowest_eV": 0.02, "net_spin_μB": 0, "structure": "One As lies 0.08 Å outwards and 0.99 Å sideways from a site of As, with 3 As at 2.43, 2.52 and 2.55 Å. One As lies 1.00 Å outwards and 0.57 Å sideways from a site of As, with 1 C at 1.82 Å and 1 As at 2.47 Å. From it, that site's other neighbours are 1 As at 3.36 Å. One C lies 0.10 Å outwards and 1.10 Å sideways from a site of As, with 3 As at 1.82 and 1.96 (×2) Å. Those two sites are 2.48 Å apart. Of the host's atoms, these have drawn apart: As–As from 2.47 to 3.73 Å. The sheet bends by 0.3 Å across the cell."}, {"method": "r²SCAN+rVV10, roughly, in the small cell", "above_the_lowest_eV": 0.07, "net_spin_μB": 0, "structure": "One C lies 0.06 Å from the sheet's middle plane, in a hollow, with 3 As at 1.86 and 1.94 (×2) Å. Of the host's atoms, these have drawn apart: As–As from 2.47 to 3.22 Å and As–As from 2.47 to 3.41 Å. The sheet bends by 0.3 Å across the cell."}, {"method": "r²SCAN+rVV10, roughly, in the small cell", "above_the_lowest_eV": 0.16, "net_spin_μB": 0, "structure": "One C lies in the sheet's middle plane, in a hollow, with 4 As at 1.98 (×2) and 2.04 (×2) Å. Of the host's atoms, these have drawn apart: As–As from 2.47 to 3.33 Å (×2)."}], "run_times": ["r²SCAN+rVV10 single point in our DFT code (32 atoms): 14 s on 4 vCPUs (AMD EPYC).", "r²SCAN+rVV10 rough relaxations of the search, up to eight in turn, in our DFT code, 22 runs (33 atoms): 89 to 1,449 s each on 4 vCPUs (AMD EPYC 9755).", "relaxations with a learned potential, and not DFT (33 atoms): 12 s on one shared H100.", "r²SCAN+rVV10 single point in our DFT code, 7 runs (72 to 73 atoms): 25 to 132 s each on 16 vCPUs (AMD EPYC, AMD EPYC 9755, Intel Xeon).", "r²SCAN+rVV10 relaxation in our DFT code, 18 runs (73 atoms): 142 to 800 s each on 16 vCPUs (AMD EPYC 9755, Intel Xeon 6975P-C).", "HSE06 single point in our DFT code (72 atoms): 18 s on one H200.", "HSE06 relaxation in our DFT code, 20 runs (73 atoms): 14 to 35 s each on one H100.", "r²SCAN+rVV10 search for a lower electronic state in our DFT code, 8 runs (73 atoms): 171 to 327 s each on 16 vCPUs (AMD EPYC 9755).", "HSE06 search for a lower electronic state in our DFT code, 9 runs (73 atoms): 22 to 39 s each on one H100.", "screened hybrid single point in our DFT code (72 atoms): 23 s on one H200.", "screened hybrid single point with a search for a lower electronic state in our DFT code, 5 runs (73 atoms): 28 to 76 s each on one H100.", "rev-vdW-DF2 single point in our DFT code (72 atoms): 17 s on 16 vCPUs (AMD EPYC).", "rev-vdW-DF2 relaxation with a search for a lower electronic state in our DFT code, 5 runs (73 atoms): 84 to 329 s each on 16 vCPUs (AMD EPYC 9755, Intel Xeon 6975P-C).", "r²SCAN+rVV10 spin–orbit single point in our DFT code (72 atoms): 10 s on one H200.", "r²SCAN+rVV10 spin–orbit single point with a search for a lower electronic state in our DFT code, 5 runs (73 atoms): 11 to 24 s each on one H100."]}